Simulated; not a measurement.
{"formula": "CaVSi2O7", "space_group": "C2", "property": "orbital make-up of the electronic states", "method": {"name": "r²SCAN+U (U = 1 eV on V), with Löwdin's projections of the states", "program": "our DFT code", "known_error": "In our tests on eleven compounds of Cr to Ni, VASP's U, which acts on other orbitals than our DFT code's, gave the d states 1 to 9 points more of the valence edge, in one made the lowest empty state another band's, and moved the d states' centre up by up to 0.4 eV and the anion's p down by up to 0.6 in the five where those were compared, while another choice of orbitals often changes a share by 10 to 60% of itself."}, "notes": ["Our DFT code projects the states on free atoms' orbitals, made orthogonal by Löwdin's method, and our own script averages over energy, so counts and shares are approximate.", "A shell's centre is the mean energy of the middle 80% of its filled states, over all its element's atoms, and its marks are the means around their 10% and 90% points. Its count includes its share of the bonds, so a formally empty shell has one too.", "What a shell has below the lowest energy that is counted, as in the 2s bands of N, O and F, is left out, so its count can be short.", "Energies are from the valence-band top, and states are counted down to −12 eV. A shell may have gaps between its marks, so its centre is a mean and needn't be a level. Weight in a distant band can pull a mark far out, and the centre too.", "The U lowers the filled states of the shell that it acts on and raises the empty ones, so these figures depend on its size.", "The shares of the highest filled and the lowest empty state are means over any states that are degenerate with them. Those within 0.3 eV can differ, since a flatter band nearby can outweigh that state.", "The rest of the states lies in shells that aren't named, such as most elements' outer s, or in no orbital, as between the atoms. Most metals' empty p shells aren't projected on, so their neighbours' counts and shares take in part of that weight.", "The empty d shell of Ca is projected on for the shares, and not for the counts.", "The d shell of Ca is wide enough to take in part of the neighbours' states, so its weight in the filled states can be too high.", "The remaining notes are on the crystal's structure and ground state.", "r²SCAN+U can choose the wrong magnetic order, or give one to a crystal that really has none.", "A U can give moments to a compound with one d electron that really has none, as it does the metal SrVO₃, and VO₂, whose ions really pair."], "caution": "The crystal's structure or ground state is in some doubt; see the notes after the results.", "structure": {"cell": {"a": 6.645, "b": 8.261, "c": 4.558, "beta": 99.53}, "sites": [["Ca", "2a", 0, 0, 0], ["V", "2a", 0, 0.6038, 0], ["Si", "4c", 0.2161, 0.2763, 0.4245], ["O", "2b", 0, 0.1993, 0.5], ["O", "4c", 0.1256, 0.7858, 0.27], ["O", "4c", 0.1749, 0.4428, 0.2384], ["O", "4c", 0.2124, 0.6341, 0.7904]], "relaxed_in": "r²SCAN+U (U = 1 eV on V)", "starting_structure": "a calculated one from the Alexandria database"}, "values": {"filled_shells": {"V 3d": {"electrons_per_atom": 2.9, "centre_eV": -3.43, "lower_mark_eV": -6.3, "upper_mark_eV": -0.1}, "Si 3p": {"electrons_per_atom": 0.9, "centre_eV": -5.23, "lower_mark_eV": -7.1, "upper_mark_eV": -2.7}, "O 2p": {"electrons_per_atom": 5.1, "centre_eV": -3.6, "lower_mark_eV": -6.6, "upper_mark_eV": -1.5}}, "shares_within_0.3_eV_of_the_valence_band_top_percent": {"V 3d": 63, "O 2p": 32, "Si 3p": 1, "the rest": 3}, "shares_within_0.3_eV_of_the_conduction_band_bottom_percent": {"V 3d": 77, "O 2p": 19, "Si 3p": 1, "Ca 3d": 1, "the rest": 2}, "shares_of_the_highest_filled_state_percent": {"V 3d": 58, "O 2p": 38, "Si 3p": 1, "the rest": 2}, "shares_of_the_lowest_empty_state_percent": {"V 3d": 79, "O 2p": 14, "Si 3p": 3, "the rest": 3}, "other_spins_edge_below_the_valence_band_top_eV": 1.02, "other_spins_edge_above_the_conduction_band_bottom_eV": 0.83, "top_and_bottom_have_opposite_spins": false}, "ground_state": {"method": "r²SCAN+U", "program": "our DFT code", "energy_above_hull_meV_per_atom": 56, "magnetic_order": "ferromagnetic"}, "notes_on_the_results": {"notes": ["The remaining notes are on the crystal's structure and ground state.", "The electrons with a U may settle in several states, and this is the lowest that a search found in this cell."]}, "run_times": {"this_property": ["Our DFT code, r²SCAN+U single point with density of states, 2 runs (11 atoms, 150 k-points, 1,573-point k-mesh for the density of states, spin-polarised): 60 to 73 s each on 16 vCPUs (AMD EPYC).", "Of these, the runs added for the analysis of the shells (methods run: r²SCAN+U) used 16 vCPU-minutes.", "Of these, the runs added for the analysis of the band edges (methods run: r²SCAN+U) used 19 vCPU-minutes.", "A calculation may also rest on runs that weren't added for it."]}}